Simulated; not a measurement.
{"formula": "Au2Sb", "space_group": "Cmcm", "property": "plasma frequency and Fermi velocity", "method": {"name": "r²SCAN", "program": "The DFT code and BoltzTraP2 26.3.1", "known_error": "In our tests on 28 metals, its plasma frequencies missed the measured ones by 13% in the median and were mostly too high, most of all in the magnets Fe and FeSn, at 1.7 and 2.6 times the measured."}, "notes": ["BoltzTraP2 interpolated the bands from 1881 irreducible k-points. The sums over the Fermi surface are at 300 K, without spin–orbit coupling. The plasma frequency is Drude's, unscreened. All electrons are taken to have one mean free path λ, which isn't calculated. Correlations that make electrons heavier are left out."], "structure": {"cell": {"a": 3.727, "b": 11.815, "c": 5.676}, "sites": [["Au", "4a", 0, 0, 0], ["Au", "4c", 0, 0.3488, 0.25], ["Sb", "4c", 0, 0.6676, 0.25]], "relaxed_in": "r²SCAN", "starting_structure": "a calculated one from the Alexandria database"}, "values": {"plasma_frequency_eV": 6.7, "rms_fermi_velocity_1e5_m_per_s": 9.54, "resistivity_times_mean_free_path_1e-16_ohm_m2": 10.9, "lowest_plasma_frequency_eV": 6.16, "highest_plasma_frequency_eV": 7.06, "resistivity_times_mean_free_path_along_best_axis_1e-16_ohm_m2": 9.6, "resistivity_times_mean_free_path_along_worst_axis_1e-16_ohm_m2": 13.2}, "ground_state": {"method": "r²SCAN", "program": "dft", "energy_above_hull_meV_per_atom": 71, "magnetic_order": "none"}, "notes_on_the_results": {"notes": ["The plasma frequency is 7.06 eV along c, 6.85 along a and 6.16 along b, with a root mean square of 6.70. On their own k-mesh, these sums have 0.39 states per eV and atom at the Fermi level.", "The resistivity times λ is 9.60 × 10⁻¹⁶ Ω m² along c, 10.6 along a and 13.2 along b, with a harmonic mean of 10.9.", "The remaining notes are on the crystal's structure and ground state.", "Another structure of this formula, one from Alexandria in space group Pnma, lies 31 meV per atom below the crystal."]}, "run_times": {"this_property": ["r²SCAN single point with band energies (6 atoms, 384 k-points, bands at 120 k-points): 18 s on 4 vCPUs (AMD EPYC).", "r²SCAN single point with band energies, 7 runs (6 atoms, 384 k-points): from 8 s (bands at 941 k-points) to 12 s (bands at 940 k-points) on 16 vCPUs (AMD EPYC), summing to 76 s.", "BoltzTraP2, band interpolation and Boltzmann transport, 4 runs (6 atoms, 6 bands): from 12 s (120 irreducible k-points) to 34 s (1,881 irreducible k-points) on 4 vCPUs (AMD EPYC), summing to 76 s.", "Together these used 27 vCPU-minutes."]}}